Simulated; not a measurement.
{"formula": "LaMoN3", "space_group": "R3c", "property": "elastic stiffness", "method": {"name": "r²SCAN, from the stresses under strains of about 1% with the atoms relaxed, at 0 K", "program": "dft", "known_error": "In our tests of r²SCAN on semiconductors and insulators without moments, the bulk modulus was typically 6% from the measured one (167 crystals), and the shear modulus 4%, mostly too high (57)."}, "notes": ["The constants are the independent ones, in Voigt's notation, with x along a and y in the plane of a and b.", "The first three moduli are a polycrystal's, as Hill's means of Reuss's and Voigt's bounds, and they give the sound speeds and the Debye temperature. The hydrostatic bulk modulus is a single crystal's, in the limit of zero pressure. The minimum conductivity is Cahill's estimate of what vibrations alone would carry in the same solid fully disordered, at high temperature, and isn't the crystal's.", "An elastically stable crystal can still have unstable vibrations.", "The remaining notes are on the crystal's structure and ground state.", "The gap in r²SCAN is typically 20 to 30% too narrow, by our tests."], "caution": "Some of these results are doubtful; see the notes after them.", "values": {"bulk_modulus_GPa": 151, "shear_modulus_GPa": 48.7, "young_modulus_GPa": 132, "poisson_ratio": 0.35, "elastically_stable": true, "elastic_constants_GPa": {"C11": 292, "C12": 144, "C13": 76.4, "C33": 219, "C44": 38.9, "C14": 35.5}, "density_g_per_cm3": 7.0, "hydrostatic_bulk_modulus_GPa": 147, "bulk_modulus_bounds_GPa": [147, 155], "shear_modulus_bounds_GPa": [33.3, 64.2], "universal_anisotropy_index": 4.7, "bulk_over_shear_modulus": 3.1, "young_moduli_along_x_y_z_GPa": [137, 137, 192], "linear_compressibilities_along_x_y_z_per_TPa": [1.7, 1.7, 3.37], "longitudinal_sound_speed_km_per_s": 5.56, "transverse_sound_speed_km_per_s": 2.64, "mean_sound_speed_km_per_s": 2.97, "debye_temperature_K": 375, "minimum_lattice_thermal_conductivity_W_per_m_K": 1.1}, "structure": {"cell": {"a": 5.694, "c": 14.031}, "sites": [["La", "6a", 0, 0, 0], ["Mo", "6a", 0, 0, 0.247], ["N", "18b", 0.1147, 0.335, 0.3561]], "relaxed_in": "r²SCAN", "starting_structure": "a calculated one from the Materials Project"}, "ground_state": {"method": "r²SCAN", "program": "dft", "energy_above_hull_meV_per_atom": 0, "magnetic_order": "none"}, "notes_on_the_results": {"notes": ["The crystal is so anisotropic that its polycrystal's shear modulus, and what follows from that, is only a rough guide."]}, "run_times": {"this_property": ["r²SCAN relaxation in a fixed cell for the elastic constants, 4 runs (10 atoms, 5×5×5 k-mesh): from 14 s (7 steps) to 22 s (6 steps) on 16 vCPUs (AMD EPYC), summing to 68 s.", "r²SCAN relaxation in a fixed cell for the elastic constants (10 atoms, 5×5×5 k-mesh, 3 steps): 12 s on 4 vCPUs (AMD EPYC).", "Together these used 19 vCPU-minutes."]}}